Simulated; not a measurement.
{"formula": "C12H8Cl2MnN4", "space_group": "P2_1/c", "property": "Bader charges", "method": {"name": "r²SCAN+rVV10, with Bader's analysis of the density", "program": "our DFT code", "known_error": "In our tests on over 100 crystals, our DFT code's and VASP's mean charges of an element differed by 0.01 e in the median, and by about 0.3 e at most, in perchlorates, where our DFT code's match a calculation with all the electrons."}, "notes": ["Sites are numbered by element in the order of the structure's list, and are given only where an element's atoms differ by 0.05 e or more.", "A Bader charge is not an oxidation state: in a salt it's usually smaller, and in an alloy it also counts how the atoms share the space.", "Our own script averages the atoms' charges, and gives any maximum of the density on a bond between two like atoms of a non-metal or metalloid to those atoms.", "The remaining notes are on the crystal's structure and ground state.", "Without a U, the gap in r²SCAN+rVV10 of a compound with moments on an open d shell can be several times too narrow.", "r²SCAN+rVV10 can choose the wrong magnetic order, or give one to a crystal that really has none."], "structure": {"cell": {"a": 3.616, "b": 15.152, "c": 11.341, "beta": 90.49}, "sites": [["Mn", "2a", 0, 0, 0], ["C", "4e", 0.0384, 0.2188, 0.3383], ["C", "4e", 0.0912, 0.7423, 0.2722], ["C", "4e", 0.11, 0.6777, 0.3584], ["C", "4e", 0.115, 0.07, 0.2662], ["C", "4e", 0.139, 0.131, 0.3586], ["C", "4e", 0.2701, 0.1064, 0.4727], ["N", "4e", -0.0047, 0.0937, 0.1591], ["N", "4e", 0.3786, 0.0906, 0.5666], ["H", "4e", 0.0667, 0.2322, 0.9071], ["H", "4e", 0.1769, 0.6907, 0.7913], ["H", "4e", 0.2185, 0.6923, 0.4455], ["H", "4e", 0.1971, 0.0018, 0.2788], ["Cl", "4e", 0.495, 0.0886, 0.902]], "relaxed_in": "r²SCAN+rVV10", "starting_structure": "a measured one from the Crystallography Open Database"}, "values": {"mean_charges_e": {"Mn": 1.45, "C": 0.36, "N": -1.3, "H": 0.12, "Cl": -0.74}, "charges_of_unlike_sites_e": {"C1": -0.01, "C2": 0.01, "C3": 0.52, "C4": 0.59, "C5": 0.08, "C6": 0.94, "N1": -1.35, "N2": -1.26, "H1": 0.11, "H2": 0.13, "H3": 0.09, "H4": 0.15}, "mean_basin_volumes_Å3": {"Mn": 10.9, "C": 10.2, "N": 18.3, "H": 5.8, "Cl": 29.1}}, "ground_state": {"method": "r²SCAN+rVV10", "program": "our DFT code", "energy_above_hull_meV_per_atom": 274, "magnetic_order": "antiferromagnetic"}, "notes_on_the_results": {"notes": ["The remaining notes are on the crystal's structure and ground state.", "Its volume ends 6% smaller than in the measured structure from which it began. The calculation leaves out thermal and zero-point expansion."]}, "run_times": {"this_property": ["Our DFT code, r²SCAN+rVV10 single point with Bader charges (108 atoms, 32 k-points, spin-polarised): 2.7 min on 16 vCPUs (AMD EPYC)."]}}